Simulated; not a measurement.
{"formula": "AgVO3", "space_group": "Cm", "property": "point defect", "of": {"defect": "C on O's site", "site": ["O", "2a", 0.4279, 0, 0.8517]}, "method": {"name": "DD-RSH-CAM supercell at one k-point, with the atoms held where r²SCAN left them after a search in PBEsol, and corrected for its size", "program": "Our DFT code for the hybrid's energies, with VASP 6.6.1 for the search and the defect's orbitals, our DFT code for the band gap and the permittivities, and pydefect 0.10.1 for the correction", "known_error": "Four deep acceptors' levels were 0.4 to 1.2 eV deeper than measured. Those checks against measurement, and any on this hybrid's levels in the notes, took its energies from VASP, and weren't repeated with our DFT code's, which are used here."}, "notes": ["The remaining notes are on the crystal's structure and ground state.", "r²SCAN puts Cu's and Ag's filled d levels too high, so such a compound's gap is typically 0.8 to 1.5 eV too narrow, and can close."], "caution": "Some of these results are doubtful; see the notes after them.", "structure": {"cell": {"a": 18.106, "b": 3.553, "c": 8.012, "beta": 104.64}, "sites": [["Ag", "2a", 0, 0, 0], ["Ag", "2a", 0.0988, 0, 0.7311], ["Ag", "2a", 0.2973, 0, 0.9079], ["Ag", "2a", 0.5508, 0, 0.3697], ["V", "2a", 0.2294, 0, 0.4303], ["V", "2a", 0.4205, 0, 0.6383], ["V", "2a", 0.6772, 0, 0.0944], ["V", "2a", 0.8719, 0, 0.3021], ["O", "2a", 0.1428, 0, 0.4645], ["O", "2a", 0.2005, 0, 0.1529], ["O", "2a", 0.2894, 0, 0.6247], ["O", "2a", 0.3601, 0, 0.3651], ["O", "2a", 0.4279, 0, 0.8517], ["O", "2a", 0.5129, 0, 0.6302], ["O", "2a", 0.5852, 0, 0.104], ["O", "2a", 0.6712, 0, 0.8814], ["O", "2a", 0.7389, 0, 0.3607], ["O", "2a", 0.8126, 0, 0.1024], ["O", "2a", 0.8989, 0, 0.575], ["O", "2a", 0.9587, 0, 0.27]], "relaxed_in": "r²SCAN", "starting_structure": "a calculated one from the Materials Project"}, "values": {"host_band_gap_eV": 3.75, "stable_charges": null, "transition_levels": [{"charges": "+4/+3", "above_valence_band_eV": 0.35, "below_conduction_band_eV": 3.4}, {"charges": "+3/+1", "above_valence_band_eV": null, "below_conduction_band_eV": null}, {"charges": "+1/-2", "above_valence_band_eV": null, "below_conduction_band_eV": null}]}, "ground_state": {"method": "r²SCAN", "program": "our DFT code", "energy_above_hull_meV_per_atom": 0, "magnetic_order": "none"}, "notes_on_the_results": {"notes": ["Charges from +4 to −2 were calculated, in a supercell of 80 atoms whose images lie 10.5 Å apart. There, at one mean-value k-point, away from Γ, VASP relaxed 27 defect structures with PBEsol, and then, with r²SCAN, the best at each charge that the defect held. A relaxation stops, often at its first step in the second functional, once it is predicted to gain under 4 meV more in the first or 8 meV in the second, and that gain is counted. One that runs out of steps may have up to 50 meV left. The size correction (after Kumagai and Oba) uses a static permittivity of 11 to 22 by axis. Of three sites it is on the one that is lowest at a charge of −2, by 0.96 and 1.15 eV in PBEsol. Its other charges were started only there, and on another site its levels may differ. Of the twelve sites that O has, only three were calculated.", "VASP then ran DD-RSH-CAM on seven of the defect's structures and on the perfect cell, with the atoms held. Those are the states that were stable in r²SCAN or might become so, and the hybrid hasn't tested any other charge. The valence-band top is the perfect cell's highest level, moved by r²SCAN's step from its k-point to the true top, and the gap of 3.7 eV is DD-RSH-CAM's by our DFT code. DD-RSH-CAM's share of exact exchange falls from 100% at short range to 16% at long range, which is the inverse of the crystal's electronic permittivity, and is half way between at 0.3 Å. Where a band edge is made of d levels whose shell isn't full, DD-RSH-CAM's gap can be far too wide: by 1 to 3 eV in the monoxides from MnO to NiO (Liu et al., 2020, J. Phys.: Condens. Matter 32, 015502). In our tests it is 0.7 eV too wide in TiO₂, whose shell is empty, and in LiCoO₂, whose cobalt has no moment, it is 6.5 eV where HSE06 gives 4.2. Our DFT code then ran each of VASP's DD-RSH-CAM supercells again, with its own PAW files, starting from VASP's spins, and sought no other spin. The hybrid's energies and forces, the potentials for its size corrections and the perfect cell's levels are all our DFT code's. VASP's runs give only the shapes and heights of the defect's orbitals, which decide whether a state counts, and the atoms' shares of the spin.", "The study in r²SCAN has these doubts. The closed shell at a charge of 0 came out unstable beside a stable open one, from whose structure it wasn't started. So a lower form or spin of it may have been missed, and its energy and levels aren't settled. That charge may be the lowest in mid-gap, so the energy there isn't settled. The hybrid ran only on its structures, so a level beside a charge of 0 isn't settled here either.", "At a charge of +2 it was run only without spin, between two states that have spin. So a lower state there may have been missed, and the level that skips it isn't settled.", "As the Fermi level rises through the gap, the defect's charge seems to go from +4 to +3, then +1, then −2. (+4/+3) lies 0.35 eV above the valence-band top and 3.40 eV below the conduction-band bottom. (+3/+1) isn't settled, and came out 1.75 eV above the valence-band top and 1.99 eV below the conduction-band bottom. It takes more than one electron at once (negative U), and there the charge +2 lies 0.34 eV higher. (+1/−2) isn't settled, and came out 3.35 eV above the valence-band top and 0.40 eV below the conduction-band bottom. It takes more than one electron at once (negative U), and there the charge 0 lies 0.34 eV higher and −1 lies 0.27 eV higher.", "At a charge of −2, it has 1 V at 1.75 Å and 3 Ag at 2.12 Å, where O had 1 V at 1.68 Å, and lies 0.3 Å off the site, and one Ag atom has moved 0.8 Å towards the defect's site. At a charge of +1, with one unpaired electron and 71% of the atoms' spin on one V, it has 1 O at 1.23 Å, where O had 1 V at 1.68 Å (of which 1 V is now 1.94 Å away), and lies 1.1 Å off the site, and one O atom has moved 0.9 Å off its site. At a charge of +3, with one unpaired electron and 76% of the atoms' spin on one V, it has 1 O at 1.21 Å, where O had 1 V at 1.68 Å (of which 1 V is now 2.68 Å away), and lies 0.6 Å off the site, and one O atom has moved 1.7 Å towards the defect's site. At a charge of +4, it has 1 O at 1.19 Å, where O had 1 V at 1.68 Å (of which 1 V is now 2.81 Å away), and lies 0.8 Å off the site, and one O atom has moved 1.4 Å towards the defect's site.", "At a charge of +3, DD-RSH-CAM leaves a force of 4.1 eV/Å, net of any in the perfect cell, on an atom, so that state might gain up to some tenths of an eV by relaxing.", "No charge more positive than +4 was calculated, though it may reach one, so a level may be missing. Only the nearest neighbours are listed, so longer bonds may be left out."]}, "run_times": {"this_property": ["Our DFT code, r²SCAN DFPT permittivity and Born charges with their ground state (20 atoms, 80 k-points, further k-points of its own for the field's response): 3.0 min on 4 vCPUs (Intel Xeon).", "Our DFT code, RPA@r²SCAN dielectric matrix at one q-point with its ground state (20 atoms, 3 k-points, 1,040 empty bands, 150 eV screening cutoff): 18 s on 16 vCPUs (AMD EPYC).", "Our DFT code, DD-RSH-CAM single point (20 atoms, 60 k-points): 2.0 min on 16 vCPUs (AMD EPYC).", "Our DFT code, DD-RSH-CAM's screened stand-in single point with band energies (20 atoms, 60 k-points, bands at 4 k-points): 5.4 min on 16 vCPUs (AMD EPYC).", "Our DFT code, r²SCAN single point (20 atoms, 60 k-points): 25 s on 4 vCPUs (AMD EPYC).", "Our DFT code, HSE06 single point with band energies (20 atoms, 60 k-points, bands at 4 k-points): 3.6 min on 16 vCPUs (AMD EPYC).", "Our DFT code, r²SCAN single point with band energies (20 atoms, 96 k-points, bands at 4 k-points): 27 s on 4 vCPUs (AMD EPYC).", "Our DFT code, r²SCAN DFPT Γ-point phonons, permittivity and Born charges with their ground state (20 atoms, 80 k-points, further k-points of its own for the field's response): 7 s on one H100 GPU.", "pydefect, finite-size charge corrections, 34 runs: 2 to 3 s each on 4 vCPUs, summing to 82 s.", "pydefect, finite-size charge corrections, 6 runs: 2 to 4 s each on 16 vCPUs, summing to 17 s.", "Our DFT code, DD-RSH-CAM single point of a supercell, 7 runs (80 atoms, 1 k-point): from 89 s to 9.4 min (spin-polarised) on 16 vCPUs (Intel Xeon), summing to 29 min.", "Our DFT code, DD-RSH-CAM single point of a supercell (80 atoms, 1 k-point): 6.6 min on 4 vCPUs (Intel Xeon).", "Its runs, timed or not, include those on the perfect crystal, and the semilocal search for the defect's structures."]}}